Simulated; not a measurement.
{"formula": "Rb2CaCeSe4", "space_group": "P2/m", "property": "Bader charges", "method": {"name": "r²SCAN+rVV10, with Bader's analysis of the density", "program": "our DFT code", "known_error": "In our tests on over 100 crystals, our DFT code's and VASP's mean charges of an element differed by 0.01 e in the median, and by about 0.3 e at most, in perchlorates, where our DFT code's match a calculation with all the electrons."}, "notes": ["Sites are numbered by element in the order of the structure's list, and are given only where an element's atoms differ by 0.05 e or more.", "A Bader charge is not an oxidation state: in a salt it's usually smaller, and in an alloy it also counts how the atoms share the space.", "Our own script averages the atoms' charges, and gives any maximum of the density on a bond between two like atoms of a non-metal or metalloid to those atoms.", "The remaining notes are on the crystal's structure and ground state.", "r²SCAN leaves the 4f electron of trivalent Ce at the Fermi level, which can make an insulator a metal. A partly filled 4f shell has several states in r²SCAN, and a calculation can end in one that is up to 0.1 eV per atom above the lowest."], "caution": "The crystal's structure or ground state is in some doubt; see the notes after the results.", "values": {"mean_charges_e": {"Rb": 0.79, "Ca": 1.5, "Ce": 1.87, "Se": -1.24}, "charges_of_unlike_sites_e": {"Se1": -1.27, "Se2": -1.21}, "mean_basin_volumes_Å3": {"Rb": 28.7, "Ca": 14.1, "Ce": 19.9, "Se": 39.8}}, "structure": {"cell": {"a": 7.372, "b": 4.328, "c": 8.236, "beta": 107.53}, "sites": [["Rb", "1a", 0, 0, 0], ["Rb", "1e", 0.5, 0.5, 0], ["Ca", "1f", 0, 0.5, 0.5], ["Ce", "1g", 0.5, 0, 0.5], ["Se", "2m", 0.246, 0, 0.6976], ["Se", "2n", 0.2764, 0.5, 0.3022]], "relaxed_in": "r²SCAN+rVV10", "starting_structure": "a calculated one from the Alexandria database"}, "ground_state": {"method": "r²SCAN+rVV10", "program": "our DFT code", "energy_above_hull_meV_per_atom": 11, "magnetic_order": "none"}, "notes_on_the_results": {"notes": ["The remaining notes are on the crystal's structure and ground state.", "At its size, the gap in r²SCAN+rVV10 is typically 20 to 40% too narrow, by our tests, and can be under half the real one.", "Its Ce comes out tetravalent, with no moment, which is doubtful in a compound without N, O, F or Cl: in our tests Ce was trivalent in all 30 such compounds that had a gap and a measured structure, though most of their formulas ask for that. So the real crystal, if it exists, may have moments on Ce, and then a narrower gap or none, whatever the method's usual error."]}, "run_times": {"this_property": ["Our DFT code, r²SCAN+rVV10 single point with Bader charges (8 atoms, 168 k-points): 53 s on 4 vCPUs (Intel Xeon)."]}}